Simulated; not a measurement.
{"formula": "NbNi6Ga", "space_group": "P-6m2", "property": "orbital make-up of the electronic states", "method": {"name": "r²SCAN, with Löwdin's projections of the states", "program": "our DFT code", "known_error": "In our tests on 61 crystals, our DFT code and VASP agreed within 0.05 eV on a centre and 1 point on a share nine times in ten, but another choice of orbitals often changes a share by 10 to 60% of itself, and typically moves a centre by 0.1 eV, or by 0.3 for an early metal's d and 0.7 for a metal's p."}, "notes": ["Our DFT code projects the states on free atoms' orbitals, made orthogonal by Löwdin's method, and our own script averages over energy, so counts and shares are approximate.", "A shell's centre is the mean energy of the middle 80% of its filled states, over all its element's atoms, and its marks are the means around their 10% and 90% points. Its count includes its share of the bonds, so a formally empty shell has one too.", "Energies are from the Fermi level, and states are counted down to −12 eV, or −17 for Nb 4d, Ga 4s and Ga 4p. A shell may have gaps between its marks, so its centre is a mean and needn't be a level. Weight in a distant band can pull a mark far out, and the centre too.", "Densities of states are of both spins, and are converged to about 5%, except beside narrow peaks and in dips. Those at the Fermi level are averaged over about 0.1 eV, so beside a steep edge they take in its tail.", "The rest of the states lies in shells that aren't named, such as most elements' outer s, or in no orbital, as between the atoms. Most metals' empty p shells aren't projected on, so their neighbours' counts and shares take in part of that weight."], "values": {"filled_shells": {"Nb 4d": {"electrons_per_atom": 4.4, "centre_eV": -3.39, "lower_mark_eV": -5.3, "upper_mark_eV": -1.0}, "Ni 3d": {"electrons_per_atom": 8.8, "centre_eV": -2.08, "lower_mark_eV": -3.9, "upper_mark_eV": -0.7}, "Ga 4s": {"electrons_per_atom": 1.2, "centre_eV": -7.84, "lower_mark_eV": -9.5, "upper_mark_eV": -3.7}, "Ga 4p": {"electrons_per_atom": 2.6, "centre_eV": -4.27, "lower_mark_eV": -6.5, "upper_mark_eV": -1.5}}, "states_at_the_fermi_level_per_eV_per_atom": 0.44, "mean_states_per_eV_per_atom_in_ranges_from_the_fermi_level": {"−1.5 to 0 eV": 1.69, "−0.3 to 0 eV": 0.61, "0 to 0.3 eV": 0.37, "0 to 1.5 eV": 0.57}, "shares_at_the_fermi_level_percent": {"Ni 3d": 63, "Nb 4d": 18, "Ga 4p": 6, "the rest": 12}, "states_at_the_fermi_level_per_eV_per_atom_of_its_element": {"Nb 4d": 0.63, "Ni 3d": 0.37, "Ga 4s": 0.016, "Ga 4p": 0.23}}, "structure": {"cell": {"a": 5.08, "c": 4.135}, "sites": [["Nb", "1a", 0, 0, 0], ["Ni", "3j", 0.503, 0.497, 0], ["Ni", "3k", 0.8276, 0.1724, 0.5], ["Ga", "1d", "1/3", "2/3", 0.5]], "relaxed_in": "r²SCAN", "starting_structure": "a calculated one from the Alexandria database"}, "ground_state": {"method": "r²SCAN", "program": "our DFT code", "energy_above_hull_meV_per_atom": 75, "magnetic_order": "none"}, "notes_on_the_results": {"notes": ["Within 1.5 eV of the Fermi level the density of states, per eV and atom and averaged over about 0.1 eV, is highest (2.72) at −1.00 eV. It stays above half of that from −2.48 to −0.83 eV, which reaches beyond those 1.5 eV. Within 1.5 eV of the Fermi level it is lowest (0.35) at +0.20 eV.", "The remaining notes are on the crystal's structure and ground state.", "The crystal lies 75 meV per atom above another structure of this formula, one built by analogy with a form of TaNi₆Ga, in space group P4/mmm."]}, "run_times": {"this_property": ["Our DFT code, r²SCAN single point with density of states (8 atoms, 576 k-points, 3,600-point k-mesh for the density of states): 2.3 min on 4 vCPUs (Intel Xeon)."]}}